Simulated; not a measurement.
{"formula": "KP3O8", "space_group": "P-3", "property": "electric field gradients and quadrupole couplings", "method": {"name": "r²SCAN", "program": "dft", "known_error": "In our tests on 74 crystals, 83 quadrupole couplings of various elements lay typically 10% from the measured ones, and within 25% four times in five, though small ones can be far off."}, "notes": ["The gradients are for atoms at rest. Vzz is the tensor's principal value of largest size. A coupling is the size of eQVzz/h, for the isotope's tabulated quadrupole moment Q (Stone, IAEA, INDC(NDS)-0833, 2021). A site's number counts its element's sites in the structure's order.", "The remaining notes are on the crystal's structure and ground state.", "The gap in r²SCAN is typically 20 to 30% too narrow, by our tests."], "structure": {"cell": {"a": 4.516, "c": 8.42}, "sites": [["K", "1a", 0, 0, 0], ["P", "1b", 0, 0, 0.5], ["P", "2d", "1/3", "2/3", 0.3144], ["O", "2d", "1/3", "2/3", 0.139], ["O", "6g", 0.0425, 0.3214, 0.3818]], "relaxed_in": "r²SCAN", "starting_structure": "a calculated one from the Alexandria database"}, "values": {"sites": {"K": {"Vzz_1e21_V_per_m2": 2.42, "asymmetry": 0.0, "Vzz_axis": "along c", "isotope": "39K", "quadrupole_coupling_size_MHz": 3.53, "highest_NQR_line_MHz": 1.76}, "P1": {"Vzz_1e21_V_per_m2": 0.27, "asymmetry": 0.0}, "P2": {"Vzz_1e21_V_per_m2": -6.17, "asymmetry": 0.0}, "O1": {"Vzz_1e21_V_per_m2": 7.5, "asymmetry": 0.0, "isotope": "17O", "quadrupole_coupling_size_MHz": 4.64, "highest_NQR_line_MHz": 1.39}, "O2": {"Vzz_1e21_V_per_m2": 15.0, "asymmetry": 0.38, "isotope": "17O", "quadrupole_coupling_size_MHz": 9.29, "highest_NQR_line_MHz": 2.71}}}, "ground_state": {"method": "r²SCAN", "program": "dft", "energy_above_hull_meV_per_atom": 11, "magnetic_order": "none"}, "run_times": {"this_property": ["r²SCAN single point with electric field gradients (12 atoms, 320 k-points): 11 s on 4 vCPUs (Intel Xeon)."]}}